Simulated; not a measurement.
{"formula": "YBiSe3", "space_group": "P2_1/m", "property": "point defect", "of": {"defect": "Se vacancy", "site": ["Se", "2e", 0.748, 0.25, -0.0154]}, "method": {"name": "r²SCAN+rVV10 supercell at one k-point, searched from several starting structures in PBEsol, corrected for its size, and set against HSE06's band edges", "program": "VASP 6.6.1, with our DFT code for the band edges and the permittivity, and pydefect 0.10.1 for the correction", "known_error": "Seven anion vacancies' levels were 0.6 eV from measured ones on average; formation energies were 0.5 eV off for Schottky and Frenkel pairs, nearly all in halides, and a like calculation of neutral oxygen vacancies was 0.8 eV off."}, "notes": ["Charges from +2 to −2 were calculated, in a supercell of 50 atoms whose images lie 10.9 Å apart. There, at one mean-value k-point, away from Γ, VASP relaxed 16 defect structures with PBEsol, and then, with r²SCAN+rVV10, the best at each charge that the defect held. A relaxation stops, often at its first step in the second functional, once it is predicted to gain under 4 meV more in the first or 8 meV in the second, and that gain is counted. One that runs out of steps may have up to 50 meV left. The size correction (after Kumagai and Oba) uses a static permittivity of 12 to 38 by axis. Of three sites it is on the one that is lowest at a charge of +2, by 0.72 and 0.83 eV in PBEsol. Its other charges were started only there, and on another site its levels may differ.", "Only the nearest neighbours are listed, so longer bonds may be left out.", "The remaining notes are on the crystal's structure and ground state.", "Without spin–orbit coupling, the gap in r²SCAN+rVV10 of a compound of Pb, Bi or Po can be far wider than the real one, as it is in PbTe and Bi₂Te₃.", "With spin–orbit coupling a gap in r²SCAN+rVV10 is usually too narrow, so it needn't be nearer the real one than the gap without."], "caution": "Some of these results are doubtful; see the notes after them.", "structure": {"cell": {"a": 7.117, "b": 4.118, "c": 10.389, "beta": 100.81}, "sites": [["Y", "2e", 0.235, 0.25, 0.4784], ["Bi", "2e", 0.3505, 0.25, 0.8555], ["Se", "2e", 0.5559, 0.25, 0.3531], ["Se", "2e", 0.748, 0.25, -0.0154], ["Se", "2e", 0.9761, 0.25, 0.6638]], "relaxed_in": "r²SCAN+rVV10", "starting_structure": "a calculated one from the Alexandria database"}, "values": {"host_band_gap_eV": 1.92, "stable_charges": [2, 0, -2], "further_charges_may_be_stable": true, "transition_levels": [{"charges": "+2/0", "above_valence_band_eV": 0.68, "below_conduction_band_eV": 1.24}, {"charges": "0/-2", "above_valence_band_eV": 1.32, "below_conduction_band_eV": 0.6}], "formation_energy_with_fermi_level_at_valence_band_top_eV": {"+2": -0.42, "+1": 0.39, "0": 0.93, "-1": 2.45, "-2": 3.57}, "formation_energy_with_fermi_level_in_mid_gap_eV": 0.93, "growth_for_these_energies": {"favours_the_defect": "most", "chemical_potentials_from_elements_at_0_K_eV": {"Se": -0.73}, "in_equilibrium_with": ["the phases into which the crystal would decompose, in its place", "elemental Bi", "solid Bi₂Se₃ from the Materials Project"]}, "opposite_growth": {"chemical_potentials_from_elements_at_0_K_eV": {"Se": -0.23}, "in_equilibrium_with": ["the phases into which the crystal would decompose, in its place", "solid Y₂Se₃ from the Materials Project", "solid Y₈Se₁₅ (structure by analogy)"], "adds_to_formation_energy_eV": 0.5}, "capture_of_a_carrier": {"charge_before": 2, "captures": "electron", "zero_phonon_line_eV": 1.11, "relaxation_energy_eV": 0.43, "mean_phonon_energy_meV": 16, "huang_rhys_factor": 27.2, "classical_barrier_to_nonradiative_capture_eV": 0.27, "emission_peak_if_radiative_eV": 0.68, "emission_width_at_300_K_eV": 0.36}}, "ground_state": {"method": "r²SCAN+rVV10", "program": "our DFT code", "energy_above_hull_meV_per_atom": 36, "magnetic_order": "none"}, "notes_on_the_results": {"notes": ["Aligned by the mean electrostatic potential, HSE06's valence-band top lies 0.17 eV below r²SCAN+rVV10's, and its conduction-band bottom 0.11 eV above r²SCAN+rVV10's, whose gap is 1.64 eV with the supercell's settings. These values leave out spin–orbit coupling, which narrows the ground state's gap by 0.78 eV. Unless it is said below, a deep level stays put while those edges move, so its depth changes by that edge's shift.", "The level (+2/0) takes more than one electron at once (negative U), and there the charge +1 lies 0.14 eV higher. The level (0/−2) takes more than one electron at once (negative U), and there the charge −1 lies 0.20 eV higher.", "At a charge of +2, its 3 nearest Bi (at first 2.82 to 2.89 Å away) move about 0.25 Å outwards. At a charge of 0, its 3 nearest Bi (at first 2.82 to 2.89 Å away) move about 0.15 Å inwards. At a charge of −2, one Bi atom nearby moves 2.0 Å towards the site, and then has 1 Se at 2.74 Å and 2 Bi at 3.01 to 3.13 Å.", "These energies put the crystal 36 meV per atom above its competing phases of other formulas, so it is taken as level with them, which narrows the chemical potentials' range or fixes them.", "At a charge of +2 the defect can capture an electron from the conduction-band bottom, which frees 1.11 eV. The atoms then move, by 5.6 amu^½ Å in mass-weighted distance, and give 0.43 eV to phonons, so the emission peaks at 0.68 eV. Of that relaxation, 0.08 eV is the correction for the cell's size, mostly for the ions' polarisation beyond it. The motion and its forces are only those within the cell. By the forces that set off that motion, the phonons' mean energy is 16 meV, and so the Huang–Rhys factor is 27. That makes the band 0.19 eV wide at half its height in the cold, and 0.36 eV at 300 K. The two states' parabolas cross 0.27 eV up, which is the classical barrier to capture without light. Any error in HSE06's gap passes into these energies. This capture is at the level (+2/+1), 0.81 eV above the valence-band top and 1.11 eV below the conduction-band bottom. That isn't among the levels above, since the state at a charge of +1 misses being stable by 0.14 eV where it comes nearest. In that state, with one unpaired electron and 57% of the atoms' spin on three Bi, its 3 nearest Bi (at first 2.82 to 2.89 Å away) move about 0.1 Å outwards. Stiff modes rule the phonons' mean energy, so the Huang–Rhys factor is a lower bound. In our tests in GaN, this method's emission peaks were 0.15 to 0.9 eV too low.", "With the Fermi level at the conduction-band bottom, Bi on Se's site and a distant vacancy of Bi together cost 1.0 eV less, so there this vacancy may turn into such a pair.", "With the Fermi level less than 0.21 eV above the valence-band top, or less than 0.13 eV below the conduction-band bottom, its energy is below zero, so it would form until it had pushed the Fermi level back."]}, "run_times": {"this_property": ["Our DFT code, r²SCAN single point, 2 runs (10 atoms): 10 s (36 k-points) and 18 s (144 k-points) on 4 vCPUs (AMD EPYC).", "Our DFT code, r²SCAN single point with band energies (10 atoms, 36 k-points, bands at 89 k-points): 8 s on 16 vCPUs (AMD EPYC).", "Our DFT code, r²SCAN single point with band energies, 2 runs (10 atoms, 36 k-points): 14 s (bands at 19 k-points) and 16 s (bands at 41 k-points) on 4 vCPUs (AMD EPYC).", "Our DFT code, HSE06 single point with band energies (10 atoms, 36 k-points, bands at 5 k-points): 2.4 min on 16 vCPUs (AMD EPYC).", "Our DFT code, r²SCAN single point with band energies (10 atoms, 72 k-points, bands at 4 k-points): 16 s on 4 vCPUs (AMD EPYC).", "Our DFT code, r²SCAN DFPT Γ-point phonons, permittivity and Born charges with their ground state (10 atoms, 48 k-points, further k-points of its own for the field's response): 1.7 min on 16 vCPUs (AMD EPYC).", "pydefect, finite-size charge corrections, 18 runs: 2 to 4 s each on 4 vCPUs, summing to 44 s.", "Its runs, timed or not, include those on the perfect crystal, and any on an element, but not those behind its hull of competing phases."]}}